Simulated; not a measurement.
{"series": "A radical breaks one of a surface atom's bonds (the surface: Si₀.₅Ge₀.₅(100)-(2×1), with one F on each dimer atom; the site: 4; the bond: to *Ge (a back bond); the atom's end groups: F₃; the atom's bonds to the solid: 1; the atom that the radical attacks: the reacting one; the earlier steps: 2 × F₂)", "what_changes": "the etchant", "about": "These values are gathered from the members' own records, and the series may have further members that aren't given here. A pair of members is compared in the methods that have both. The methods disagree on it if two put it in opposite orders, each by more than any stated margin, and it's otherwise too close to tell if one is within that margin. Signs are counted likewise. A percentage is null where the mean size is within the margin. Agreement between methods doesn't show that they're right.", "quantities": [{"quantity": "the reaction energy, in eV", "methods_and_checks": [{"for": ["F"], "about": "Plane-wave PAW DFT on slabs in the DFT code, with no zero-point terms. A learned potential proposed the structures, r²SCAN+rVV10 converged them, and any other method is a single point on those. For five abstractions of H from silanes and germane by H or Br atoms in the gas, whose measured activation energies are 0.03 to 0.22 eV, r²SCAN+rVV10 and HSE06-D3(BJ) gave no barrier, and CCSD(T) on r²SCAN+rVV10's paths was 67% too low, so all missed our mark. The highest step of one atom's removal didn't predict the measured activation energies of eight whole etches of Si and SiO₂, and missed our mark. Three of those, all by halogens or their atoms, had a stage for which no path to a stable product was found, and the other five were off by 0.8 eV on average (about 80%). RPBE has no dispersion term, so can put a state that dispersion binds, as it does a large adsorbed molecule, far too high. The methods' agreement is therefore also counted without it."}, {"for": ["H"], "about": "Plane-wave PAW DFT on slabs in the DFT code, with no zero-point terms. A learned potential proposed the structures, r²SCAN+rVV10 converged them, and any other method is a single point on those. For five abstractions of H from silanes and germane by H or Br atoms in the gas, whose measured activation energies are 0.03 to 0.22 eV, r²SCAN+rVV10 and HSE06-D3(BJ) gave no barrier, and CCSD(T) on r²SCAN+rVV10's paths was 67% too low, so all missed our mark. The highest step of one atom's removal didn't predict the measured activation energies of eight whole etches of Si and SiO₂, and missed our mark. Three of those, all by halogens or their atoms, had a stage for which no path to a stable product was found, and the other five were off by 0.8 eV on average (about 80%). RPBE has no dispersion term, so can put a state that dispersion binds, as it does a large adsorbed molecule, far too high. The methods' agreement is therefore also counted without it. A value “on a cluster” is a hybrid's on the slab, corrected to the named method on a cluster that is cut from it, and so isn't independent of that hybrid's."}], "members": [{"member": "F", "note": "Its own record lists a doubt. Earlier steps left its group in a pit, and the value includes the relief of any strain there.", "r²SCAN+rVV10": -4.28, "HSE06-D3(BJ)": -4.2, "rev-vdW-DF2": -4.6, "RPBE": -5.1}, {"member": "H", "note": "Its own record lists a doubt. Earlier steps left its group in a pit, and the value includes the relief of any strain there.", "r²SCAN+rVV10": -1.56, "HSE06-D3(BJ)": -1.59, "rev-vdW-DF2": -1.9, "RPBE": -2.61}], "agreement": {"margin": 0.03, "all methods but RPBE": {"on_each_member's_sign": {"agree": 2, "disagree": 0}, "on_each_pair's_order": {"agree": 1, "disagree": 0}}, "all methods": {"on_each_member's_sign": {"agree": 2, "disagree": 0}, "on_each_pair's_order": {"agree": 1, "disagree": 0}}, "HSE06-D3(BJ) against r²SCAN+rVV10": {"on_each_member's_sign": {"agree": 2, "disagree": 0}, "on_each_pair's_order": {"agree": 1, "disagree": 0}, "mean_difference": 0.025, "mean_absolute_difference_as_percent_of_the_mean_size": 1.9, "mean_absolute_difference_in_changes_between_members_as_percent_of_their_mean_size": 4.0}, "rev-vdW-DF2 against r²SCAN+rVV10": {"on_each_member's_sign": {"agree": 2, "disagree": 0}, "on_each_pair's_order": {"agree": 1, "disagree": 0}, "mean_difference": -0.33, "mean_absolute_difference_as_percent_of_the_mean_size": 11.3, "mean_absolute_difference_in_changes_between_members_as_percent_of_their_mean_size": 0.7}, "RPBE against r²SCAN+rVV10": {"on_each_member's_sign": {"agree": 2, "disagree": 0}, "on_each_pair's_order": {"agree": 1, "disagree": 0}, "mean_difference": -0.935, "mean_absolute_difference_as_percent_of_the_mean_size": 32.0, "mean_absolute_difference_in_changes_between_members_as_percent_of_their_mean_size": 8.5}}}]}